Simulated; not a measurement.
{"formula": "Sr2ScZrO6", "space_group": "P2_1/c", "property": "electric field gradients and quadrupole couplings", "method": {"name": "r²SCAN", "program": "dft", "known_error": "In our tests on 74 crystals, none a known magnet or with a U, 83 quadrupole couplings lay typically 10% from the measured ones, but small ones can be far off, and in four salts with nearly degenerate d orbitals Fe's Mössbauer splittings were mostly 1.6 to 3 times too large."}, "notes": ["The gradients are for atoms at rest. Vzz is the tensor's principal value of largest size. A coupling is the size of eQVzz/h, for the isotope's tabulated quadrupole moment Q (Stone, IAEA, INDC(NDS)-0833, 2021). A site's number counts its element's sites in the structure's order.", "The gradients are those of the magnetic state, whose order, uneven filling of the orbitals or slight distortion can give a site a gradient or an asymmetry that the structure's symmetry forbids. Where it makes a site's atoms differ, the largest is given. An NQR line leaves out the hyperfine field of that order, which would split it.", "The remaining notes are on the crystal's structure and ground state.", "r²SCAN can give a metal moments that are too large, or that the real one lacks, and can choose the wrong order."], "caution": "Some of these results are doubtful; see the notes after them.", "values": {"sites": {"Sr": {"Vzz_1e21_V_per_m2": -3.74, "asymmetry": 0.55, "isotope": "87Sr", "quadrupole_coupling_size_MHz": 27.6, "highest_NQR_line_MHz": 4.48}, "Sc": {"Vzz_1e21_V_per_m2": 0.45, "asymmetry": 0.46, "Vzz_axis": "at 61° to its shortest bond (to O)", "isotope": "45Sc", "quadrupole_coupling_size_MHz": 2.39, "highest_NQR_line_MHz": 0.5}, "Zr": {"Vzz_1e21_V_per_m2": 1.32, "asymmetry": 0.08, "isotope": "91Zr", "quadrupole_coupling_size_MHz": 5.63, "highest_NQR_line_MHz": 1.69}, "O1": {"Vzz_1e21_V_per_m2": -2.58, "asymmetry": 0.19, "isotope": "17O", "quadrupole_coupling_size_MHz": 1.6, "highest_NQR_line_MHz": 0.475}, "O2": {"Vzz_1e21_V_per_m2": -2.94, "asymmetry": 0.32, "isotope": "17O", "quadrupole_coupling_size_MHz": 1.82, "highest_NQR_line_MHz": 0.536}, "O3": {"Vzz_1e21_V_per_m2": -2.79, "asymmetry": 0.9, "isotope": "17O", "quadrupole_coupling_size_MHz": 1.72, "highest_NQR_line_MHz": 0.464}}}, "structure": {"cell": {"a": 5.78, "b": 5.831, "c": 10.018, "beta": 125.13}, "sites": [["Sr", "4e", 0.2423, 0.0311, 0.7494], ["Sc", "2a", 0, 0, 0], ["Zr", "2d", 0.5, 0, 0.5], ["O", "4e", 0.1799, 0.2166, 0.4635], ["O", "4e", 0.2468, 0.7181, 0.4625], ["O", "4e", 0.3208, 0.018, 0.2504]], "relaxed_in": "r²SCAN", "starting_structure": "a calculated one from the Alexandria database"}, "ground_state": {"method": "r²SCAN", "program": "dft", "energy_above_hull_meV_per_atom": 83, "magnetic_order": "ferromagnetic"}, "notes_on_the_results": {"notes": ["At Sr, Zr, O1, O2 and O3, a coarser mesh of k-points may change the gradient by up to a quarter, or by 0.04 × 10²¹ V/m² where it is small.", "Where the asymmetry is near 1, Vzz's sign and axis say little.", "The remaining notes are on the crystal's structure and ground state.", "The crystal's carriers and moments are those of holes in its anions' p bands. A functional without exact exchange spreads such holes too far, and so can a hybrid on the same symmetric structure. A real crystal would probably trap them, on single anions or in bonds between two, and not be a magnetic metal."]}, "run_times": {"this_property": ["r²SCAN single point with electric field gradients, 2 runs (20 atoms, spin-polarised): 60 s (350 k-points) and 2.0 min (672 k-points) on 16 vCPUs (AMD EPYC)."]}}